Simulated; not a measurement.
{"series": "Guests making the same hops into vacancies of amorphous TaC, in which only the guest changes", "guest": "P", "host": "amorphous TaC", "what": "One P atom on a site of Ta, hopping into a vacancy of that site's element beside it. A real glass needn't diffuse by vacancies, which can close up, above all when it's warm.", "method": "Plane-wave PAW DFT in our DFT code, in neutral cells at the host's own lattice, with a Gaussian smearing of 0.1 eV and no vibrational terms. r²SCAN relaxed the atoms to about 0.025 eV/Å, and ran climbing-image elastic bands to 0.06, at the one k-point (¼, ¼, ¼) and without the program's default test that a top has only one unstable direction. Its energies are single points with a search for lower electronic states, on a shifted 2×2×2 mesh, with a smooth cutoff centred on 510 eV, and are extrapolated to no smearing. PBEsol and RPBE have the same structures, scaled to the host's volume in that functional, with no relaxation or search of their own, so a very low barrier can come out negative. They start from r²SCAN's state, or for a foreign guest from V to Ni afresh, with a moment on it.", "search": "The learned potential PET-MAD-S 1.6 tried 24 random vacancies, each with up to three of its nearest like atoms. 20 stayed open at both ends of a hop with a barrier, and each took its easiest such hop. r²SCAN ran 12 of them for the host's own atom, and these are among those that it confirmed. So they aren't a fair sample of all its sites, and probably favour that atom over a guest. A guest starts from that atom's band. The potential also relaxed three bowed paths for it, and r²SCAN ran the lowest that went another way, if that was about as low. Other neighbours' hops, and the vacancy's way back round the guest, weren't tried.", "definitions": "The substitution energy is that of exchanging a host atom for the guest, with both elements as reservoirs. It and the binding count from any lower state to which the host relaxed once its atom was put back (host_settled_by_eV). A vacancy's formation energy is against its own element too. The binding is positive where the guest makes the vacancy cheaper to form. The barrier is the path's top over its start. The activation over the host's own atom is the guest's barrier, less that atom's on the same hop and less the binding. An element's reference is its crystal, relaxed in each functional: black P, which swells by over 30% in RPBE; body-centred cubic Ta. A rate is (kT/h) exp(−barrier/kT), with that prefactor assumed, for a guest that is already at the start. It ignores the hop back, and so is no rate of diffusion. Neighbours lie within 0.45 Å of the sum of the two covalent radii. Charges and volumes are Bader's, and are null where the program warned of unstable basins at or beside the guest, and for Be, whose charges proved erratic. Moments are Hirshfeld's, and in a host that is otherwise no magnet a small one on the cell alone may be an artefact. atoms_near lists those within 3.6 Å of the guest, by their x, y and z from it in Å. band is at the one k-point, and gives each image's distance of the guest from its start in Å, and its energy in eV. Of the other bands, an unfinished one was usually stopped as too high, so its top is no saddle, and one to no well ends under 0.05 eV below its top. band's_warnings are the program's own codes. estimated_change_at_a_relaxed_volume_eV comes from the pressures and the bulk modulus, and isn't included in any value.", "lab_check": "This sort of host hasn't been checked. In metallic glasses, changes between guests in the main method's mean activation over the host's own atom missed those in measured activation energies of diffusion by 105% of their size.", "known_errors": "Sites differ, and one guest's barriers in one host scatter by a median 60% of their mean. A missed path leaves a barrier too high. Twice as many bowed paths from another seed moved 48 barriers by a mean of 0.000 eV (0.0% of their mean size). Going from the one k-point to the mesh moved 1309 barriers of voids and vacancies by a mean of 0.05 eV (5% of their mean size), and a 3×3×3 mesh then moved 16 voids' barriers by a mean of 0.02 eV (1% of their mean size). VASP's r²SCAN, on the same structures, differed from 23 barriers by a mean of 0.005 eV (0.5% of their mean size). The test of a top's order left 13 voids' barriers unchanged, 12 of them in metallic glasses. Three more, in trial cells of nitrides, gave no comparison, as the repeat found a lower start. No larger cell was tried.", "the_host": {"cells": "3 periodic cells with no surface, chosen from four or five for a low energy and no strong Bragg peak, though so small a cell can be partly ordered or demixed. Learned potentials quenched them from the melt (NEP89, under 1 GPa, at about 800 K/ps; PET-MAD-S 1.6 at about 400 K/ps). The learned PET-MAD-S 1.6 annealed each briefly and kept whichever of 440 or more local disturbances, swaps of unlike atoms among them, lowered it, and r²SCAN relaxed it to about zero stress. Such a glass can still settle further, and a deposited film can be more porous, less pure or crystalline.", "atoms_in_a_cell": {"C": 56, "Ta": 56}, "in_r²SCAN_without_spin": {"density_g_cm3": 13.17, "one_cell's_rough_bulk_modulus_GPa": 240, "states_at_the_Fermi_level_per_eV_and_atom": 0.29, "mean_Bader_charges_e": {"C": -1.66, "Ta": 1.66}}}, "over_the_hops": {"on_Ta_sites": {"substitution_energy_eV": {"count": 4, "mean": {"r²SCAN": 3.11, "PBEsol": 3.04, "RPBE": 2.95}, "r²SCAN's_range": [2.57, 3.63], "r²SCAN's_standard_error": 0.27, "methods'_agreement_beyond_0.05_eV": {"on_each_member's_sign": {"agree": 4, "disagree": 0}, "on_each_pair's_order": {"agree": 4, "disagree": 1, "too_close_to_tell": 1}}}, "activation_over_the_host's_own_atom_eV": {"count": 3, "mean": {"r²SCAN": -1.32, "PBEsol": -1.5, "RPBE": -1.31}, "r²SCAN's_range": [-1.59, -1.15], "r²SCAN's_standard_error": 0.14, "methods'_agreement_beyond_0.05_eV": {"on_each_member's_sign": {"agree": 3, "disagree": 0}, "on_each_pair's_order": {"agree": 2, "disagree": 1}}}}}, "hops": [{"hop": 1, "cell": 1, "between_sites_of": "Ta", "left_the_site": "With no vacancy beside it, the guest slid 1.4 Å off the site.", "doubts": ["At the start, the guest lies over 1 Å from its place in the hop of the host's own atom."], "substitution_energy_eV": {"r²SCAN": 2.71, "PBEsol": 2.76, "RPBE": 2.63}, "activation_over_the_host's_own_atom_eV": {"r²SCAN": -1.15, "PBEsol": -1.34, "RPBE": -1.23}, "barrier_of_the_host's_own_atom_eV": {"r²SCAN": 0.95, "PBEsol": 1.05, "RPBE": 0.99}, "in_r²SCAN": {"with_no_vacancy": {"distance_from_the_site_Å": 1.4, "neighbours": {"C": {"count": 2, "shortest_Å": 1.76, "mean_Å": 1.77}, "Ta": {"count": 5, "shortest_Å": 2.4, "mean_Å": 2.69}}, "charge_e": 0.84, "volume_Å³": 13.4, "moment_μB": 0.0}, "at_the_start": {"neighbours": {"C": {"count": 2, "shortest_Å": 1.73, "mean_Å": 1.76}, "Ta": {"count": 4, "shortest_Å": 2.52, "mean_Å": 2.73}}, "charge_e": 0.87, "volume_Å³": 14.3, "moment_μB": 0.0, "atoms_near": "C -0.44 1.12 1.24; C -0.84 -0.20 -1.58; Ta 1.64 -1.81 0.62; Ta -1.71 -1.96 -0.63; Ta 0.53 -0.13 2.81; Ta 0.68 -1.20 -2.51; C 2.34 -0.01 1.67; C 0.47 -2.69 -0.96; Ta -2.49 0.56 2.01; C -2.97 -1.37 1.10"}, "at_the_top": {"neighbours": {"C": {"count": 2, "shortest_Å": 1.71, "mean_Å": 1.73}, "Ta": {"count": 1, "shortest_Å": 3.1, "mean_Å": 3.1}}, "charge_e": 1.39, "volume_Å³": 14.7, "moment_μB": 0.0, "atoms_near": "C -0.72 -1.17 -1.02; C -0.41 0.07 1.69; C 1.80 2.16 -0.84; C -1.75 1.69 -1.68; Ta 0.70 -2.17 -2.10; C 2.39 -1.00 1.98; Ta -0.92 0.27 -3.17; C -2.64 0.67 -1.88; Ta 0.63 -1.12 3.15; Ta -1.60 -3.00 -0.21; Ta 1.09 3.09 0.95; Ta -2.38 -0.41 2.44; Ta -0.04 2.97 -1.73; Ta -0.40 1.76 2.98; C -1.07 3.04 1.43; Ta 2.23 0.99 -2.57"}, "moving_most_across_the_top": "the guest", "at_the_end": {"neighbours": {"C": {"count": 3, "shortest_Å": 1.69, "mean_Å": 1.74}, "Ta": {"count": 3, "shortest_Å": 2.82, "mean_Å": 3.06}}, "charge_e": 2.2, "volume_Å³": 9.0, "moment_μB": 0.0}, "jump_Å": 1.54, "neighbours_left_behind": 3, "other_atoms_that_moved_over_1_Å": [], "band": [[0.0, 0.0], [0.3, 0.22], [0.7, 0.83], [1.1, 1.0], [1.4, 0.88], [1.5, 0.9], [1.5, 0.5]], "other_bands'_tops_eV": ["1.01"], "moved_with_spin": false, "rise_in_the_cell's_pressure_from_start_to_top_GPa": 0.28, "estimated_change_at_a_relaxed_volume_eV": {"barrier": 0.0}}}, {"hop": 2, "cell": 2, "between_sites_of": "Ta", "substitution_energy_eV": {"r²SCAN": 3.53, "PBEsol": 3.44, "RPBE": 3.33}, "activation_over_the_host's_own_atom_eV": {"r²SCAN": -1.22, "PBEsol": -1.22, "RPBE": -1.06}, "barrier_of_the_host's_own_atom_eV": {"r²SCAN": 1.48, "PBEsol": 1.48, "RPBE": 1.42}, "vacancy's_formation_energy_with_no_guest_eV": {"r²SCAN": 2.58, "PBEsol": 2.63, "RPBE": 2.32}, "in_r²SCAN": {"with_no_vacancy": {"distance_from_the_site_Å": 0.6, "neighbours": {"C": {"count": 2, "shortest_Å": 1.84, "mean_Å": 1.84}, "Ta": {"count": 6, "shortest_Å": 2.46, "mean_Å": 2.85}}, "charge_e": 0.64, "volume_Å³": 13.1, "moment_μB": 0.0}, "at_the_start": {"neighbours": {"C": {"count": 3, "shortest_Å": 1.77, "mean_Å": 1.85}, "Ta": {"count": 3, "shortest_Å": 2.5, "mean_Å": 2.73}}, "charge_e": 1.26, "volume_Å³": 12.1, "moment_μB": 0.0, "atoms_near": "C 0.10 -1.04 1.43; C 1.65 0.77 0.16; C -1.15 1.47 -0.56; Ta 0.31 2.30 0.93; Ta 2.33 -1.23 0.66; Ta -1.27 -2.54 0.83; C -1.05 -2.60 -1.23; C 0.89 0.24 -2.96; C -1.29 1.59 2.48; Ta 2.07 1.73 -1.78; C -2.94 -1.35 0.69; Ta -2.80 1.07 -1.98; C 0.36 1.53 -3.23"}, "at_the_top": {"neighbours": {"C": {"count": 4, "shortest_Å": 1.7, "mean_Å": 1.94}, "Ta": {"count": 4, "shortest_Å": 2.32, "mean_Å": 2.92}}, "charge_e": 1.72, "volume_Å³": 9.3, "moment_μB": 0.0, "atoms_near": "C 0.45 -1.50 0.66; C -0.95 0.85 -1.20; C 2.00 0.43 -0.46; C -0.80 1.12 1.74; Ta 0.86 2.13 0.31; C -0.97 0.16 2.74; Ta 2.64 -1.55 -0.07; C -2.56 -1.76 -0.02; Ta -2.17 2.25 -0.08; Ta -0.91 -3.01 0.07; Ta 1.03 -1.83 2.74"}, "moving_most_across_the_top": "the guest", "at_the_end": {"neighbours": {"C": {"count": 4, "shortest_Å": 1.75, "mean_Å": 1.81}, "Ta": {"count": 5, "shortest_Å": 2.76, "mean_Å": 3.03}}, "charge_e": 2.46, "volume_Å³": 7.0, "moment_μB": 0.0}, "jump_Å": 2.5, "neighbours_left_behind": 3, "other_atoms_that_moved_over_1_Å": ["C 1.2"], "band": [[0.0, 0.0], [0.4, 0.1], [0.9], [1.2, -0.02], [1.5, -0.34], [1.6, -0.38], [1.9, 0.01], [2.2, -0.34], [2.3, -0.38], [2.5, -0.65]], "other_bands'_tops_eV": ["0.79"], "moved_with_spin": false, "rise_in_the_cell's_pressure_from_start_to_top_GPa": 0.07, "estimated_change_at_a_relaxed_volume_eV": {"barrier": 0.0}}}, {"hop": 3, "cell": 2, "between_sites_of": "Ta", "no_binding": "The guest's places with and without the vacancy are 1.1 Å apart, so the difference between two sites might count as binding.", "substitution_energy_eV": {"r²SCAN": 3.63, "PBEsol": 3.2, "RPBE": 3.29}, "barrier_of_the_host's_own_atom_eV": {"r²SCAN": 1.49, "PBEsol": 1.47, "RPBE": 1.4}, "vacancy's_formation_energy_with_no_guest_eV": {"PBEsol": 3.8, "RPBE": 3.34}, "in_r²SCAN": {"with_no_vacancy": {"distance_from_the_site_Å": 0.5, "neighbours": {"C": {"count": 2, "shortest_Å": 1.82, "mean_Å": 1.86}, "Ta": {"count": 5, "shortest_Å": 2.59, "mean_Å": 2.78}}, "charge_e": 0.56, "volume_Å³": 13.5, "moment_μB": 0.0}, "at_the_start": {"neighbours": {"C": {"count": 3, "shortest_Å": 1.79, "mean_Å": 1.84}, "Ta": {"count": 4, "shortest_Å": 2.71, "mean_Å": 2.86}}, "charge_e": 1.5, "volume_Å³": 12.5, "moment_μB": 0.0, "atoms_near": "C 1.49 -0.89 0.44; C -0.88 -0.53 1.51; C -0.70 -1.20 -1.30; Ta -1.98 0.52 -1.76; Ta 0.93 -2.52 -0.65; Ta -1.85 -2.11 0.45; C -0.72 2.29 -1.76; C -1.41 2.30 1.36; Ta 0.71 -1.84 2.41; C -2.33 -0.46 2.04; Ta -0.69 1.09 2.99; Ta -3.09 1.06 0.77; C 1.39 1.98 2.38; C -0.11 -3.37 1.01; Ta 0.05 -1.37 -3.26"}, "at_the_top": {"neighbours": {"C": {"count": 2, "shortest_Å": 1.74, "mean_Å": 1.8}, "Ta": {"count": 2, "shortest_Å": 2.8, "mean_Å": 2.85}}, "charge_e": 1.28, "volume_Å³": 14.4, "moment_μB": 0.0, "atoms_near": "C 1.18 -1.07 0.71; C -0.88 -1.22 -1.08; C -1.65 -0.85 1.84; C -0.98 2.01 -1.50; Ta 0.64 -2.69 -0.43; Ta -2.34 0.32 -1.69; C -1.69 2.12 1.59; Ta 0.29 -2.02 2.55; Ta -2.23 -2.38 0.42; C 1.12 1.82 2.63; Ta 0.72 3.15 -1.06; C 2.53 2.08 -0.98; Ta -0.24 -1.53 -3.07; Ta -3.23 0.77 0.98; Ta -1.05 0.91 3.29"}, "moving_most_across_the_top": "the guest", "at_the_end": {"neighbours": {"C": {"count": 4, "shortest_Å": 1.69, "mean_Å": 1.78}, "Ta": {"count": 1, "shortest_Å": 2.9, "mean_Å": 2.9}}, "charge_e": 2.74, "volume_Å³": 6.1, "moment_μB": 0.0}, "jump_Å": 2.56, "neighbours_left_behind": 6, "other_atoms_that_moved_over_1_Å": ["C 1.0"], "band": [[0.0, 0.0], [0.4, 0.43], [1.0, 0.26], [0.7, -0.23], [1.9, -0.23], [2.2, -1.18], [2.7, -1.36], [2.6, -1.12], [2.8, -0.58], [2.7, -1.43], [2.6, -2.01]], "other_bands'_tops_eV": ["0.50"], "moved_with_spin": false, "rise_in_the_cell's_pressure_from_start_to_top_GPa": 0.09, "estimated_change_at_a_relaxed_volume_eV": {"barrier": 0.0}}}, {"hop": 4, "cell": 3, "between_sites_of": "Ta", "left_the_site": "With no vacancy beside it, the guest slid 1.0 Å off the site.", "substitution_energy_eV": {"r²SCAN": 2.57, "PBEsol": 2.77, "RPBE": 2.54}, "activation_over_the_host's_own_atom_eV": {"r²SCAN": -1.59, "PBEsol": -1.94, "RPBE": -1.66}, "barrier_of_the_host's_own_atom_eV": {"r²SCAN": 1.77, "PBEsol": 1.96, "RPBE": 1.72}, "vacancy's_formation_energy_with_no_guest_eV": {"r²SCAN": 3.44, "PBEsol": 4.07, "RPBE": 3.24}, "in_r²SCAN": {"with_no_vacancy": {"distance_from_the_site_Å": 1.0, "neighbours": {"C": {"count": 1, "shortest_Å": 2.05, "mean_Å": 2.05}, "Ta": {"count": 6, "shortest_Å": 2.58, "mean_Å": 2.73}}, "charge_e": -0.84, "volume_Å³": 19.6, "moment_μB": 0.0}, "at_the_start": {"neighbours": {"C": {"count": 1, "shortest_Å": 1.79, "mean_Å": 1.79}, "Ta": {"count": 4, "shortest_Å": 2.47, "mean_Å": 2.73}}, "charge_e": -0.14, "volume_Å³": 19.1, "moment_μB": 0.0, "atoms_near": "C -1.77 0.29 0.02; Ta 1.21 -1.84 1.13; Ta -1.58 -0.78 1.86; Ta 1.31 1.03 2.11; C 2.21 1.88 0.38; C 0.56 -1.05 -2.96; Ta -2.16 1.93 1.39; C 0.27 -3.24 -0.41; C -1.19 3.12 -0.30; C -0.51 1.21 3.10; C -0.08 -2.35 2.61; Ta -2.72 1.75 -1.38; C 1.21 1.99 -2.66; Ta 1.60 -2.55 -1.88"}, "at_the_top": {"neighbours": {"C": {"count": 1, "shortest_Å": 1.7, "mean_Å": 1.7}, "Ta": {"count": 4, "shortest_Å": 2.54, "mean_Å": 2.91}}, "charge_e": 0.47, "volume_Å³": 17.8, "moment_μB": 0.0, "atoms_near": "C -0.38 1.48 0.74; Ta 0.17 0.37 2.51; C -1.17 1.12 -2.32; C -0.87 -2.72 0.01; Ta -2.40 -1.36 0.96; C 2.02 -2.14 0.22; Ta 0.44 -2.50 1.62; Ta -1.08 2.85 -0.80; C 2.24 -0.01 -2.29; C -1.19 -1.44 2.77; Ta 0.82 1.30 -3.06; C -0.28 -2.07 -2.74; Ta -3.16 0.42 -1.54; Ta 2.97 -0.88 1.76"}, "moving_most_across_the_top": "the guest", "at_the_end": {"neighbours": {"C": {"count": 2, "shortest_Å": 1.76, "mean_Å": 1.81}, "Ta": {"count": 4, "shortest_Å": 2.79, "mean_Å": 2.88}}, "charge_e": 0.87, "volume_Å³": 15.5, "moment_μB": 0.0}, "jump_Å": 2.66, "neighbours_left_behind": 4, "other_atoms_that_moved_over_1_Å": [], "band": [[0.0, 0.0], [0.0, 0.1], [0.3, 0.18], [0.9, 0.55], [1.5, 0.64], [2.1, 0.83], [2.5, 0.72], [2.7, 0.43], [2.7, 0.41]], "other_bands'_tops_eV": ["0.83"], "moved_with_spin": false, "rise_in_the_cell's_pressure_from_start_to_top_GPa": 0.35, "estimated_change_at_a_relaxed_volume_eV": {"barrier": -0.03}}}], "run_times": ["r²SCAN relaxations and elastic bands in our DFT code, for a hop into a vacancy, 4 runs (111 atoms): 25 to 54 s each on one H200.", "searches for lower electronic states, and single points in r²SCAN, PBEsol and RPBE, in our DFT code, 6 runs (111 to 112 atoms): 33 to 118 s each on one H200.", "a search for paths on the learned potential PET-MAD-S 1.6, 4 runs (111 atoms): 326 to 793 s each on 4 vCPUs (AMD EPYC, Intel Xeon).", "r²SCAN relaxations and elastic bands in our DFT code, for a hop into a vacancy, 4 runs (111 atoms): 49 to 107 s each on one H100.", "searches for lower electronic states, and single points in r²SCAN, PBEsol and RPBE, in our DFT code, 9 runs (111 to 112 atoms): 33 to 106 s each on one H100.", "r²SCAN relaxations in our DFT code, of a guest on the host's site, 4 runs (112 atoms): 206 to 379 s each on 8 vCPUs (AMD EPYC).", "r²SCAN relaxation of an element's crystal in our DFT code, 2 runs (1 to 4 atoms): 11 to 27 s each on 8 vCPUs (AMD EPYC).", "PBEsol relaxation of an element's crystal in our DFT code, 2 runs (1 to 4 atoms): 8 to 21 s each on 8 vCPUs (AMD EPYC).", "RPBE relaxation of an element's crystal in our DFT code, 2 runs (1 to 4 atoms): 9 to 36 s each on 8 vCPUs (AMD EPYC)."]}